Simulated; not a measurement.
{"formula": "Sn3MoF9", "space_group": "Cc", "property": "magnetic ordering temperature, exchange couplings and magnons", "method": {"name": "r²SCAN+U (U = 2.7 eV on Mo) fit to collinear orders' energies, with a classical Monte Carlo", "program": "The DFT code and UppASD 6.0.2", "known_error": "On oxides and fluorides with a U it was mostly too low, and came within a quarter of the measured ordering temperature for 7 of 9 in our first test but only 1 of 11 in a second, where it gave 0.1 to 2 times the measured one, and it was far too high for a ferromagnetic iodide."}, "notes": ["These values belong to the calculated collinear order, which may well not be the real one, and another order would have others.", "The couplings are from the energies of collinear orders, with the relaxed crystal held. 15 runs were made, in cells of up to 52 atoms. The k-meshes have 10 to 24 points.", "The Curie–Weiss temperature is much rougher than an ordering temperature, and can have the wrong sign where couplings compete.", "A coupling's neighbours are the number of such pairs that an atom of its first site has, on average.", "With the same couplings, quantum spins S would have mean-field and Curie–Weiss temperatures (S + 1)/S times as large as these classical ones.", "With a U the couplings and magnons may still be too strong. Classical spins order too low, which can hide that in the temperature.", "The values leave out spin–orbit coupling.", "The remaining notes are on the crystal's structure and ground state.", "The gap in r²SCAN+U may be too narrow, but a U on Mo or W can also open a gap in a crystal that is really a metal.", "r²SCAN+U can choose the wrong magnetic order, or give one to a crystal that really has none."], "caution": "The crystal's structure or ground state is in some doubt; see the notes after the results.", "values": {"curie_temperature_K": 0.54, "mean_field_temperature_K": 0.8, "curie_weiss_temperature_K": 0.8, "model_keeps_the_order": true, "magnon_bandwidth_meV": 0.25, "spin_wave_stiffness_meV_Å2": 0.99, "exchange_stiffness_pJ_per_m": 0.0, "mean_spins_with_what_they_induce_μB": {"Mo": 3.0}, "chief_couplings": [{"pair": "Mo–Mo", "distance_Å": 6.29, "neighbours": 2, "J_meV": 0.03}, {"pair": "Mo–Mo", "distance_Å": 6.92, "neighbours": 2, "J_meV": 0.06}, {"pair": "Mo–Mo", "distance_Å": 6.92, "neighbours": 2, "J_meV": 0.0}, {"pair": "Mo–Mo", "distance_Å": 7.52, "neighbours": 2, "J_meV": 0.0}, {"pair": "Mo–Mo", "distance_Å": 7.64, "neighbours": 2, "J_meV": 0.0}, {"pair": "Mo–Mo", "distance_Å": 8.33, "neighbours": 2, "J_meV": 0.0}, {"pair": "Mo–Mo", "distance_Å": 9.24, "neighbours": 2, "J_meV": 0.0}]}, "structure": {"cell": {"a": 11.619, "b": 7.524, "c": 12.498, "beta": 108.96}, "sites": [["Sn", "4a", 0, 0.2072, 0], ["Sn", "4a", 0.132, 0.1318, 0.3252], ["Sn", "4a", 0.4921, 0.1912, 1.0405], ["Mo", "4a", 0.3102, 0.5482, 0.678], ["F", "4a", 0.0386, 0.2693, 0.1743], ["F", "4a", 0.2006, 0.2767, 0.0618], ["F", "4a", 0.0737, 0.0518, 0.5492], ["F", "4a", 0.1605, 0.379, 0.6569], ["F", "4a", 0.2696, 0.3208, 0.3062], ["F", "4a", 0.3558, 0.4286, 0.548], ["F", "4a", 0.4617, 0.2962, 0.1964], ["F", "4a", 0.6008, 0.1644, 0.9224], ["F", "4a", 0.4302, 0.3994, 0.8066]], "relaxed_in": "r²SCAN+U (U = 2.7 eV on Mo)", "starting_structure": "a calculated one from the Alexandria database"}, "ground_state": {"method": "r²SCAN+U", "program": "dft", "energy_above_hull_meV_per_atom": 38, "magnetic_order": "ferromagnetic", "kind_of_order_is_decided_in_this_method": false}, "notes_on_the_results": {"notes": ["They are fitted to E = −Σ J e·e over pairs of unit vectors, so a positive J favours parallel spins. There are 7 couplings, out to 9.2 Å, which take in those of longer bonds. The fit misses the energies by 0.00 meV per spin, where those energies span 0.19 meV per spin.", "All of one atom's couplings add up to: Mo +0.21 meV.", "In the model this order is stable against every small turn, so no spiral, canting or other order lies lower.", "The magnons are from linear spin-wave theory without anisotropy. Their stiffness is the geometric mean of three principal values that run from 0.66 to 1.6 meV Å².", "The remaining notes are on the crystal's structure and ground state.", "The crystal's relaxation moved far from the starting structure.", "The magnetic order is undecided, since the lowest states are too close to rank with confidence."]}, "run_times": {"this_property": ["r²SCAN+U single point, 15 runs (spin-polarised): from 17 s (26 atoms, 24 k-points) to 43 s (52 atoms, 12 k-points) on 16 vCPUs (AMD EPYC), summing to 7.1 min.", "UppASD, classical Heisenberg Monte Carlo temperature scan with the model's ground state and spin waves (2 spins and 14 couplings per cell, supercells of some thousands of spins): 15 s on 16 vCPUs (Intel Xeon).", "Together these used 2.0 vCPU-hours."]}}